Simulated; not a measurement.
{"material": "amorphous SiO₂/largely crystalline HfO₂ with an oxide layer of 50% Lu and 50% Sr", "family": "dipole layers between amorphous silica and largely crystalline hafnia", "design": {"dopant": "Sr", "codopant": "Lu", "share": 50}, "added_cations_1e14_per_cm2": {"Lu": 3.63, "Sr": 3.63}, "method": "Learned potentials made this structure. NEP89 quenched the two films, and PET-MAD relaxed them, and then, with every mass set to 25 u, melted the middle of the stack at 5000 K, held it at 3200 K for 4.5 ps, cooled it to 1400 K in 9 ps and then to 100 K, and relaxed it. r²SCAN in our DFT code at 500 eV (PAW, Γ point, dipole correction) then relaxed it for up to 12 steps, towards 0.12 eV/Å. Atoms tagged 0 stayed where the potentials put them, and those tagged 2 moved as one body. The undoped stacks' and crystalline oxides' values were calculated beforehand in our DFT code, with the same PAW files. A threshold shift is the vacuum step of a blank, which is the same stack with a layer of HfO₂, less this stack's.", "check_against_measurements": {"summary": "This method missed its check against measured shifts twice. At first, against the stack with no layer, only three of La, Al, Y, Mg and Sc had the right sign, where four were asked. The blank was brought in after that, and Ti, Ta, Sr and three lanthanides were tried, the last with Y standing in for them in the melt. Differences between layers were then 0.32 V off (root mean square), where 0.25 was allowed and predicting no change gives 0.44. Against the blank, ten of the 11 shifts were too negative, and two of the three measured as positive weren't reproduced. The most negative shift was about twice the largest reported for it, and for the four new elements with negative measured shifts, differences were no better than predicting none. So the check supports a large change's direction, and not its size. Most measured doses are unknown, and two values are inferred from abstracts. The other elements, and the gap, thickness and energy, are unchecked.", "properties": {"threshold shift": {"bar": "missed, with differences between layers 0.32 V off, where 0.25 was allowed and predicting no change gives 0.44, and two of three measured positive shifts not reproduced", "least_change_taken_as_resolved": "0.75 V"}}}, "limits": "There is no silicon channel, gate metal or fixed charge, and the layer was put at the interface by hand. The potentials have no explicit long-range electrostatics. PET-MAD's energies favour large dipoles more than r²SCAN's do, so it probably exaggerates differences between layers. The slab's free faces can set its gap. The melt's height is fixed by an assumed volume for each oxide, which the added thickness mostly repeats.", "zero_of_the_shifts": "The blank only adds HfO₂ to HfO₂, which should shift nothing, yet its vacuum step lies 0.26 ± 0.05 V from that of the stack with no layer, for an unknown cause. So the zero of these shifts is unsure by about that much, and those from the blank were mostly more negative than the measured ones.", "cells": 128, "threshold_shift_V": {"mean": -0.801, "standard_error": 0.08}, "added_thickness_angstrom": {"mean": 2.455, "standard_error": 0.025}, "slab_gap_r2SCAN_plus_HSE06_opening_eV": {"mean": 4.87, "standard_error": 0.042}, "energy_per_cation_from_crystalline_oxide_eV": {"mean": -0.509, "standard_error": 0.03}, "single_cells_shifts_V": [0.22, -0.14, -0.29, -1.34, -1.14, 0.97, -0.91, 0.42, -0.56, -1.08, 0.91, -0.75, -0.91, -0.84, -1.58, -0.7, -2.2, -0.96, -0.76, 1.41, -0.48, -1.28, -0.59, 0.11, -0.03, -0.98, -1.16, -0.18, -1.41, -1.24, -0.77, -2.38, -2.46, -0.42, -0.37, -2.96, -1.76, -0.06, 0.71, -1.08, -0.89, -0.3, 0.04, -0.07, -1.68, 0.43, 0.65, -0.77, -1.06, 0.02, -0.77, -0.44, -0.48, -1.97, -1.7, -1.44, -0.77, -1.57, -0.18, -2.65, 0.03, -1.89, 0.21, 0.49, -0.37, -1.71, 0.77, -1.91, -0.62, -1.99, -0.7, 0.9, 0.1, 0.03, -1.54, -1.85, -0.83, -1.56, -3.07, -1.65, -2.46, -0.3, -0.36, -1.3, -1.41, -0.65, -0.65, -0.51, -0.26, -1.05, -1.74, -0.99, -1.55, -0.01, -1.15, -1.38, -2.02, -0.38, -1.79, -1.85, -0.75, -0.76, 0.7, 0.91, -0.48, -0.56, -1.43, -0.85, -0.01, -0.76, -0.86, -1.2, -2.24, -0.69, 0.29, -1.17, 0.63, -0.22, 0.56, -2.14, -1.84, 0.42, 0.15, -1.09, -2.18, -1.8, -0.33, -1.33], "report": "Means over 128 cells, each ± its standard error. Learned potentials melted, quenched and relaxed them, and r²SCAN relaxed their middles further.\nThreshold shift from the blank: −0.80 ± 0.08 V. Single cells scatter by 0.91 V, with quartiles of −1.43, −0.77 and −0.18 V.\nThat is a dipole of −0.29 ± 0.03 D for each added cation, counted positive where the hafnia's side is positive.\nFrom the stack with no layer, the shift would be −0.54 ± 0.08 V. The check against measurements didn't settle which zero is better.\nFormal ionic charges on the same atoms, with no electronic screening, would give −0.68 ± 0.33 V from the blank.\nIn 4 of the cells, HSE06 at fixed atoms moves the shift by −0.00 ± 0.02 V. That isn't included.\nNo measured shift was compared for Lu.\nMeasured with Sr alone, in other stacks: the most negative of five caps of unknown dose (Kirsch et al., Applied Physics Letters, 2008), whose shifts were 0.25 to 0.6 V in size (Sivasubramani et al., VLSI Symposium 2007).\nLu: effective coordination number 5.2, with Lu–O bonds of 2.20 Å. Of its oxygens, 45% also bind Si and 60% Hf. Its depths have a standard deviation of 2.2 Å.\nSr: effective coordination number 5.2, with Sr–O bonds of 2.53 Å. Of its oxygens, 59% also bind Si and 49% Hf. Its depths have a standard deviation of 2.1 Å.\nAgainst the stack with no layer, Si–O–Si bridges change by −2.5 ± 0.2 a cell, and oxygens on just one Si by +5.1 ± 0.3. Against the blank, whose HfO₂ itself opens about two bridges, they change by −0.4 ± 0.2 and +1.0 ± 0.3.\nThickness added to the stack with no layer: +2.46 ± 0.02 Å. The melt was held 2.55 Å taller, by an assumed 35.1 Å³ for each added cation with its oxygen, so this thickness mostly repeats an input.\nGap of the whole slab: 4.87 ± 0.04 eV, against 5.09 in the blank. It is r²SCAN's mean of 3.77 eV, plus the 1.10 eV that HSE06 adds in 4 of the cells.\nIn r²SCAN the highest filled state lies 93% on O, with 21% in the two unmelted outer layers. In r²SCAN the lowest empty state lies 53% on O, 32% on Hf, 9% on Si, with 56% in the two unmelted outer layers. A state's shares are as our DFT code divides it among the atoms, and another division would give other shares.\nEnergy to take in a cation from Lu₂O₃ (space group 206, relaxed in r²SCAN in VASP) and SrO (space group 225, relaxed in r²SCAN in VASP): −0.51 ± 0.03 eV. It includes what the fast quench leaves in the glass.\nr²SCAN's root mean square force on the melted atoms was 0.23 eV/Å before it relaxed them. The largest force left in a cell has a median of 0.10 eV/Å, and is at most 1.68.", "run_times": ["melt and quench of 2 cells with the learned potential PET-MAD, 64 runs (162 atoms): 1,963 to 6,374 s each on 4 vCPUs (AMD EPYC, Intel Xeon).", "r²SCAN relaxation in our DFT code, 128 runs (162 atoms): 132 to 959 s each on 16 vCPUs (AMD EPYC, Intel Xeon).", "HSE06 single point in our DFT code, 4 runs (162 atoms): 443 to 1,154 s each on 16 vCPUs (AMD EPYC, Intel Xeon)."]}